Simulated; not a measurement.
{"formula": "K2CoF4", "space_group": "C2/m", "property": "core-level shift in X-ray photoemission", "of": {"line": "K 2p", "reference": "potassium, in space group 229"}, "method": {"name": "r²SCAN without a U or spin–orbit coupling, with a core electron taken out of one atom in a supercell of 84 atoms, and the valence electrons relaxed (ΔSCF). Our own script subtracts the reference crystal's result", "program": "VASP 6.6.1, with our DFT code and pydefect 0.10.1 for a charged supercell's images", "known_error": "Our only tests on magnets were ten lines of Fe, Co, Ni, NiO, Co₃Sn₂S₂, CuBi₂O₄ and VN (to which r²SCAN gives moments), of which divalent Cu's lay 1.5 eV below the measured one, and the others from 0.7 below to 0.4 above, while in ionic oxides without moments most lines were about 1 eV too high."}, "notes": ["The hole leaves the supercell charged. The screening part includes a correction of +0.83 eV for its periodic images, with the electrons' permittivity of 2.2 to 2.3 that our DFT code gives in PBEsol+U.", "Counted from the valence band's top, as the known error's measurements of such crystals are too, a shift tells as much of that top as of the atom's charge. Counted from the Fermi level, as most spectra are, the line would lie higher by up to that top's real distance from the conduction band. The top is r²SCAN's, whose error differs between kinds of state, so a small shift between two crystals with unlike tops may be the functional's.", "A positive shift is a higher binding energy than the reference's. The initial-state part is from the level's depth in the ground state, and the screening part is positive where the hole is screened less well than in the reference. Satellites, vibrations and surfaces are left out.", "The level's depth is from the crystal's own cell, and the screening part from two runs of the supercell with the same settings, with the hole and without. There the hole's atom is a species of its own, and the others may have softer PAW files.", "The reference was calculated at its measured structure.", "The remaining notes are on the crystal's structure and ground state.", "In our tests on five chlorides and bromides, the gap in r²SCAN with a U was up to 1.5 eV too narrow. We have tested no fluoride, whose gap may be several eV too narrow.", "r²SCAN+U can choose the wrong magnetic order, or give one to a crystal that really has none.", "With a U, an order of the d orbitals can distort a crystal far more than it really does."], "structure": {"cell": {"a": 5.738, "b": 5.749, "c": 7.132, "beta": 113.69}, "sites": [["K", "4i", 0.3528, 0, 0.7103], ["Co", "2a", 0, 0, 0], ["F", "4e", 0.25, 0.25, 0], ["F", "4i", 0.1527, 0, 0.3111]], "relaxed_in": "r²SCAN+U (U = 2.3 eV on Co)", "starting_structure": "a calculated one from the Materials Project"}, "values": {"binding_energy_from_the_valence_band_top_eV": 293.39, "binding_energy_shift_eV": -1.21, "initial_state_part_eV": -3.21, "screening_part_eV": 2.0, "counted_from": "the valence band's top", "reference_counted_from": "the Fermi level"}, "ground_state": {"method": "r²SCAN+U", "program": "our DFT code", "energy_above_hull_meV_per_atom": 0, "magnetic_order": "antiferromagnetic"}, "notes_on_the_results": {"notes": ["The spins were started in the crystal's antiferromagnetic order, but without its U. The reference, potassium, is calculated with no moments allowed, so any shift includes what the moments themselves do.", "The remaining notes are on the crystal's structure and ground state.", "The crystal's structure is within 0.1 Å of space group I4/mmm.", "The crystal's relaxation began in space group I4/mmm with 7 atoms in the primitive cell, and didn't keep that symmetry."]}, "run_times": {"this_property": ["Our DFT code, PBEsol+U DFPT permittivity and Born charges with their ground state (14 atoms, 90 k-points, further k-points of its own for the field's response, spin-polarised): 2.0 min on 16 vCPUs (AMD EPYC).", "pydefect, image-charge correction: 2 s on 4 vCPUs (AMD EPYC).", "Its runs, timed or not, include those on its reference."]}}